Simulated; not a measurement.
{"series": "Capture at the (-1/-2) level of v_C in 4H-SiC, alone and with a neighbouring defect", "what_changes": "the neighbour", "about": "These values are gathered from the members' own records, and the series may have further members that aren't given here. A pair of members is compared in the methods that have both. The methods disagree on it if two put it in opposite orders, each by more than any stated margin, and it's otherwise too close to tell if one is within that margin. Signs are counted likewise. A percentage is null where the mean size is within the margin. Agreement between methods doesn't show that they're right.", "quantities": [{"quantity": "the level above the valence band, in eV", "methods_and_checks": ["DFT, in supercells of 120 to 224 sites, with the screened hybrid HSE06, r²SCAN with 1/ε∞ of exact exchange (DD-r²SCAN), the middle-range hybrid HISS and plain r²SCAN. Each has its own band edges and its own curves, along the line between the two charges' minima. A small v is a vacancy. HSE06's levels passed their lab check, missing 55 measured ones, mostly in Si, Ge and GaN, by 0.13 eV on average (10% of the gap), while HISS's and r²SCAN's failed it. HSE06's differences within a host missed by 0.14 eV, nearly their own mean size, its only three in oxides were about 0.4 eV too shallow, and no gate oxide or silicon nitride was checked."], "members": [{"member": "v_C", "note": "It lies on the quasi-cubic site of C. -1 is never the stable charge. Its own record has further notes.", "HSE06": 2.73, "DD-r²SCAN": 2.9, "HISS": 3.08, "r²SCAN": 2.35}, {"member": "v_C–v_C", "note": "It lies on the quasi-cubic site of C and the quasi-cubic site of C.", "HSE06": 2.8, "DD-r²SCAN": 3.01, "HISS": 3.24, "r²SCAN": 2.42}, {"member": "v_C–v_Si", "note": "It lies on the quasi-cubic site of C and the quasi-cubic site of Si. Its own record has further notes.", "HSE06": 2.35, "DD-r²SCAN": 2.54, "HISS": 2.74, "r²SCAN": 1.99}, {"member": "Mg_Si–v_C", "note": "It lies on the hexagonal site of C and the quasi-cubic site of Si. Its own record has further notes.", "HSE06": 2.83, "DD-r²SCAN": 3.06, "HISS": 3.25, "r²SCAN": 2.49}, {"member": "Al_Si–v_C", "note": "It lies on the hexagonal site of Si and the quasi-cubic site of C. Its own record has further notes.", "HSE06": 3.04, "DD-r²SCAN": 3.11, "HISS": 3.41, "r²SCAN": 2.56}, {"member": "Sc_Si–v_C", "note": "It lies on the hexagonal site of C and the quasi-cubic site of Si. Its own record has further notes.", "HSE06": 2.7, "DD-r²SCAN": 2.78, "HISS": 2.99, "r²SCAN": 2.28}, {"member": "Ti_Si–v_C", "note": "It lies on the hexagonal site of C and the quasi-cubic site of Si.", "HSE06": 2.41, "DD-r²SCAN": 2.6, "HISS": 2.71, "r²SCAN": 2.1}, {"member": "Ge_Si–v_C", "note": "It lies on the hexagonal site of Si and the quasi-cubic site of C.", "HSE06": 2.75, "DD-r²SCAN": 2.92, "HISS": 3.12, "r²SCAN": 2.36}], "agreement": {"margin": 0.03, "all methods": {"on_each_member's_sign": {"agree": 8, "disagree": 0}, "on_each_pair's_order": {"agree": 24, "disagree": 0, "too_close_to_tell": 4}}, "DD-r²SCAN against HSE06": {"on_each_member's_sign": {"agree": 8, "disagree": 0}, "on_each_pair's_order": {"agree": 25, "disagree": 0, "too_close_to_tell": 3}, "mean_difference": 0.164, "mean_absolute_difference_as_percent_of_the_mean_size": 6.1, "mean_absolute_difference_in_changes_between_members_as_percent_of_their_mean_size": 25.5}, "HISS against HSE06": {"on_each_member's_sign": {"agree": 8, "disagree": 0}, "on_each_pair's_order": {"agree": 24, "disagree": 0, "too_close_to_tell": 4}, "mean_difference": 0.366, "mean_absolute_difference_as_percent_of_the_mean_size": 13.6, "mean_absolute_difference_in_changes_between_members_as_percent_of_their_mean_size": 24.4}, "r²SCAN against HSE06": {"on_each_member's_sign": {"agree": 8, "disagree": 0}, "on_each_pair's_order": {"agree": 25, "disagree": 0, "too_close_to_tell": 3}, "mean_difference": -0.383, "mean_absolute_difference_as_percent_of_the_mean_size": 14.2, "mean_absolute_difference_in_changes_between_members_as_percent_of_their_mean_size": 23.2}}}, {"quantity": "the mean of the two charges' relaxation energies, in eV", "methods_and_checks": ["DFT, in supercells of 120 to 224 sites, with the screened hybrid HSE06, r²SCAN with 1/ε∞ of exact exchange (DD-r²SCAN), the middle-range hybrid HISS and plain r²SCAN. Each has its own band edges and its own curves, along the line between the two charges' minima. A small v is a vacancy. These missed their lab check: 20 in HSE06, mostly in GaN, were too large by 0.17 eV on average (53% of their mean), as an offset and not a factor, though changes within a host were good to 28%."], "members": [{"member": "v_C", "note": "It lies on the quasi-cubic site of C. -1 is never the stable charge. Its own record has further notes.", "HSE06": 0.66, "DD-r²SCAN": 0.69, "HISS": 0.78, "r²SCAN": 0.62}, {"member": "v_C–v_C", "note": "It lies on the quasi-cubic site of C and the quasi-cubic site of C.", "HSE06": 0.42, "DD-r²SCAN": 0.45, "HISS": 0.5, "r²SCAN": 0.39}, {"member": "v_C–v_Si", "note": "It lies on the quasi-cubic site of C and the quasi-cubic site of Si. Its own record has further notes.", "HSE06": 0.34, "DD-r²SCAN": 0.37, "HISS": 0.44, "r²SCAN": 0.27}, {"member": "Mg_Si–v_C", "note": "It lies on the hexagonal site of C and the quasi-cubic site of Si. Its own record has further notes.", "HSE06": 0.43, "DD-r²SCAN": 0.45, "HISS": 0.48, "r²SCAN": 0.41}, {"member": "Al_Si–v_C", "note": "It lies on the hexagonal site of Si and the quasi-cubic site of C. Its own record has further notes.", "HSE06": 0.55, "DD-r²SCAN": 0.57, "HISS": 0.63, "r²SCAN": 0.51}, {"member": "Sc_Si–v_C", "note": "It lies on the hexagonal site of C and the quasi-cubic site of Si. Its own record has further notes.", "HSE06": 0.49, "DD-r²SCAN": 0.49, "HISS": 0.54, "r²SCAN": 0.45}, {"member": "Ti_Si–v_C", "note": "It lies on the hexagonal site of C and the quasi-cubic site of Si.", "HSE06": 0.43, "DD-r²SCAN": 0.44, "HISS": 0.47, "r²SCAN": 0.41}, {"member": "Ge_Si–v_C", "note": "It lies on the hexagonal site of Si and the quasi-cubic site of C.", "HSE06": 0.65, "DD-r²SCAN": 0.68, "HISS": 0.75, "r²SCAN": 0.61}], "agreement": {"margin": 0.03, "all methods": {"on_each_member's_sign": {"agree": 8, "disagree": 0}, "on_each_pair's_order": {"agree": 23, "disagree": 0, "too_close_to_tell": 5}}, "DD-r²SCAN against HSE06": {"on_each_member's_sign": {"agree": 8, "disagree": 0}, "on_each_pair's_order": {"agree": 24, "disagree": 0, "too_close_to_tell": 4}, "mean_difference": 0.0212, "mean_absolute_difference_as_percent_of_the_mean_size": 4.3, "mean_absolute_difference_in_changes_between_members_as_percent_of_their_mean_size": 9.2}, "HISS against HSE06": {"on_each_member's_sign": {"agree": 8, "disagree": 0}, "on_each_pair's_order": {"agree": 23, "disagree": 0, "too_close_to_tell": 5}, "mean_difference": 0.0775, "mean_absolute_difference_as_percent_of_the_mean_size": 15.6, "mean_absolute_difference_in_changes_between_members_as_percent_of_their_mean_size": 25.2}, "r²SCAN against HSE06": {"on_each_member's_sign": {"agree": 8, "disagree": 0}, "on_each_pair's_order": {"agree": 24, "disagree": 0, "too_close_to_tell": 4}, "mean_difference": -0.0375, "mean_absolute_difference_as_percent_of_the_mean_size": 7.6, "mean_absolute_difference_in_changes_between_members_as_percent_of_their_mean_size": 12.6}}}, {"quantity": "the classical barrier to capturing an electron, in eV, where the level is in the gap and the curves give one under 2.5", "methods_and_checks": ["DFT, in supercells of 120 to 224 sites, with the screened hybrid HSE06, r²SCAN with 1/ε∞ of exact exchange (DD-r²SCAN), the middle-range hybrid HISS and plain r²SCAN. Each has its own band edges and its own curves, along the line between the two charges' minima. A small v is a vacancy. These missed their lab check: half of 16 in HSE06 were 0.12 to 2.3 eV where the measured activation energy is under 0.09, so a high one doesn't show that the real capture is slow."], "members": [{"member": "v_C", "note": "It lies on the quasi-cubic site of C. -1 is never the stable charge. Its own record has further notes.", "HSE06": 0.04, "DD-r²SCAN": 0.01, "HISS": 0.03, "r²SCAN": 0.07}, {"member": "v_C–v_C", "note": "It lies on the quasi-cubic site of C and the quasi-cubic site of C.", "HSE06": 0.0, "DD-r²SCAN": 0.01, "HISS": 0.0, "r²SCAN": 0.03}, {"member": "v_C–v_Si", "note": "It lies on the quasi-cubic site of C and the quasi-cubic site of Si. Its own record has further notes.", "r²SCAN": 0.08}, {"member": "Mg_Si–v_C", "note": "It lies on the hexagonal site of C and the quasi-cubic site of Si. Its own record has further notes.", "HSE06": 0.01, "DD-r²SCAN": 0.0, "HISS": 0.0, "r²SCAN": 0.05}, {"member": "Al_Si–v_C", "note": "It lies on the hexagonal site of Si and the quasi-cubic site of C. Its own record has further notes.", "HSE06": 0.09, "DD-r²SCAN": 0.02, "HISS": 0.05}, {"member": "Sc_Si–v_C", "note": "It lies on the hexagonal site of C and the quasi-cubic site of Si. Its own record has further notes.", "HSE06": 0.0, "DD-r²SCAN": 0.02, "HISS": 0.01, "r²SCAN": 0.01}, {"member": "Ti_Si–v_C", "note": "It lies on the hexagonal site of C and the quasi-cubic site of Si.", "HSE06": 0.06, "r²SCAN": 0.01}, {"member": "Ge_Si–v_C", "note": "It lies on the hexagonal site of Si and the quasi-cubic site of C.", "HSE06": 0.04, "DD-r²SCAN": 0.01, "HISS": 0.02, "r²SCAN": 0.07}]}]}